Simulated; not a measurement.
{"formula": "KPuIrO6", "space_group": "Imma", "property": "Mössbauer parameters", "of": {"nucleus": "193Ir"}, "method": {"name": "r²SCAN", "program": "dft", "known_error": "These runs use the DFT code's usual PAW data, as the ground state did."}, "notes": ["The hyperfine field rests on the calculated magnetic order, leaves out its orbital and dipolar parts, which can be as large, and isn't given as a value. It has hardly been tested at this nucleus, and may be several times off.", "Spin–orbit coupling is left out, which can move the gradients at and beside Pu and Ir. In our tests it moved some heavy elements' by next to nothing, and Bi's in Bi₂Se₃ by over half.", "The gradients are those of the magnetic state, whose order, uneven filling of the orbitals or slight distortion can give a site a gradient or an asymmetry that the structure's symmetry forbids.", "The gradient at Ir depends on how its open d shell is filled, which spin–orbit coupling, left out here, can change. In our tests on four salts of Fe with nearly degenerate d orbitals, the splittings were mostly 1.6 to 3 times too large.", "The remaining notes are on the crystal's structure and ground state.", "The magnetic orders were compared without spin–orbit coupling, which is strong on Ir, and can change which is lowest.", "r²SCAN+U can choose the wrong magnetic order, or give one to a crystal that really has none."], "caution": "The crystal's structure or ground state is in some doubt; see the notes after the results.", "structure": {"cell": {"a": 7.194, "b": 7.816, "c": 10.484}, "sites": [["K", "4e", 0, 0.25, 0.5768], ["Pu", "4a", 0, 0, 0], ["Ir", "4c", 0.25, 0.25, 0.25], ["O", "4e", 0, 0.25, 0.3039], ["O", "4e", 0, 0.25, 0.9269], ["O", "16j", 0.2082, 0.0733, 0.1229]], "relaxed_in": "r²SCAN+U (U = 1 eV on Pu)", "starting_structure": "a calculated one from the Alexandria database"}, "values": {"sites": {"Ir": {"isomer_shift_mm_per_s": 0.09, "quadrupole_splitting_mm_per_s": -1.42, "Vzz_1e21_V_per_m2": -9.11, "asymmetry": 0.24, "Vzz_axis": "at 59° to its shortest bond (to O)", "contact_hyperfine_field_T": null}}}, "ground_state": {"method": "r²SCAN+U", "program": "dft", "energy_above_hull_meV_per_atom": 129, "magnetic_order": "ferrimagnetic"}, "notes_on_the_results": {"notes": ["The parameters are for atoms at rest. Velocities are for the γ ray of 73 keV. They are calculated without the U, on the structure and in the magnetic order that r²SCAN+U gave. The splitting has the sign of eQVzz, for the ground level's tabulated quadrupole moment Q of +751 mb (Stone, IAEA, INDC(NDS)-0833, 2021).", "At Ir the calculation gives a contact hyperfine field of +34.2 T, counted as positive along the crystal's net spin moment.", "By Löwdin's projections in the DFT code, Ir's d orbitals hold 6.72 electrons, and dxy + dx²−y² − (dxz + dyz)/2 − dz² is −0.14, with z along the axis of Vzz. These counts move charge from anions to cations, so they compare only between sites with like neighbours, and to about 0.03 electron. A positive imbalance makes Vzz more positive, but uneven p orbitals, which aren't counted, often outweigh it.", "The isomer shift is against Ir metal, from the density at the nucleus by a straight line that is fitted to the measured shifts of 7 sites. So few sites make the known error itself unsure, and five of them are complex ions, which we calculated in salts of our own choice.", "The remaining notes are on the crystal's structure and ground state.", "The ground state's moments on plutonium are the spins alone, without the orbital moments that spin–orbit coupling brings. The real moments on plutonium, and their order, may be quite different, or they may vanish.", "The electrons with a U may settle in several states, and this is the lowest that a search found in this cell.", "The crystal comes out as a metal with its U, which suits insulators: a U favours moments, and an order of charges or orbitals that would open a gap can be missed.", "We don't give the band gap with spin–orbit coupling, which is in doubt."]}, "run_times": {"this_property": ["r²SCAN single point with electric field gradients (18 atoms, 640 k-points, spin-polarised): 83 s on 16 vCPUs (Intel Xeon).", "r²SCAN single point with electric field gradients on a coarser k-mesh as a check (18 atoms, 7×7×7 k-mesh, spin-polarised): 4.1 min on 4 vCPUs (Intel Xeon).", "r²SCAN single point (18 atoms, 45 k-points, spin-polarised): 2.6 min on 4 vCPUs (Intel Xeon).", "r²SCAN single point, 2 runs (18 atoms, 7×7×7 k-mesh, spin-polarised): 80 to 89 s each on 16 vCPUs (Intel Xeon).", "Together these used 94 vCPU-minutes."]}}